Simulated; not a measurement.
{"formula": "Nb2VSn", "space_group": "P4_2/mmc", "property": "Mössbauer parameters", "of": {"nucleus": "119Sn"}, "method": {"name": "r²SCAN", "program": "dft", "known_error": "In our tests its isomer shifts missed 27 measured ones by 0.12 mm/s on average, and its splittings were typically a quarter off, and too large for tin(II)."}, "notes": ["The parameters are for atoms at rest. Velocities are for the γ ray of 23.87 keV. The splitting has the sign of eQVzz, for the excited level's tabulated quadrupole moment Q of −132 mb (Stone, IAEA, INDC(NDS)-0833, 2021).", "The hyperfine field rests on the calculated magnetic order, leaves out its orbital and dipolar parts, and isn't given as a value. At Sb in Pd₂MnSb it was 15% too large (Phys. Rev. C 13, OSTI 7362589).", "The isomer shift is against CaSnO₃ or SnO₂, from the density at the nucleus by a straight line that is fitted to the measured shifts of 27 sites. How well it ranks similar crystals hasn't been tested.", "Spin–orbit coupling is left out, which can move the gradients at and beside Sn. In our tests it moved some heavy elements' by next to nothing, and Bi's in Bi₂Se₃ by over half.", "The gradients are those of the magnetic state, whose order, uneven filling of the orbitals or slight distortion can give a site a gradient or an asymmetry that the structure's symmetry forbids.", "The remaining notes are on the crystal's structure and ground state.", "r²SCAN can give a metal moments that are too large, or that the real one lacks, and can choose the wrong order."], "structure": {"cell": {"a": 5.23, "c": 5.22}, "sites": [["Nb", "4j", 0.2475, 0, 0], ["V", "2f", 0.5, 0.5, 0.25], ["Sn", "2c", 0, 0.5, 0]], "relaxed_in": "r²SCAN", "starting_structure": "a calculated one from the Open Quantum Materials Database"}, "values": {"sites": {"Sn": {"isomer_shift_mm_per_s": 1.4, "quadrupole_splitting_mm_per_s": -0.37, "Vzz_1e21_V_per_m2": 4.14, "asymmetry": 0.65, "Vzz_axis": "at right angles to c", "contact_hyperfine_field_T": null}}}, "ground_state": {"method": "r²SCAN", "program": "dft", "energy_above_hull_meV_per_atom": 44, "magnetic_order": "antiferromagnetic"}, "notes_on_the_results": {"notes": ["At Sn the calculation gives a contact hyperfine field of zero.", "By Löwdin's projections, Sn's valence shell holds 1.23 s and 3.14 p electrons, of which the p orbital along the axis of Vzz holds 1.06 electrons, and the two across it 1.04 each on average. These counts move charge from anions to cations, so they compare only between sites with like neighbours, and to about 0.03 electron. In our tests an imbalance of under 0.2 electron followed the gradient poorly. In a few test crystals an s electron was worth about +3.6 mm/s of shift, and a p electron −0.4."]}, "run_times": {"this_property": ["r²SCAN single point with electric field gradients, 2 runs (16 atoms, spin-polarised): 29 s (300 k-points) and 52 s (648 k-points) on 16 vCPUs (Intel Xeon).", "r²SCAN single point (16 atoms, 320 k-points, spin-polarised): 39 s on 16 vCPUs (Intel Xeon).", "Together these used 32 vCPU-minutes."]}}